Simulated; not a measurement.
{"formula": "NaWO3", "space_group": "Pm-3m", "property": "band gap", "method": {"name": "HSE06, without phonons or spin–orbit coupling", "program": "dft", "known_error": "In our tests HSE06 left no gap in two magnets that are measured to have one of about 1 eV or more."}, "notes": ["Those differ slightly, which adds to the error of any difference between the runs, and can by itself fail a check.", "The calculation keeps the crystal's symmetry, so it could miss a gap that needs orbitals or charges to order, or atoms to pair.", "Spin–orbit coupling, which is left out, can open a gap in a partly filled 4d or 5d shell.", "An atomic sphere holds only a third to three quarters of a 4d or 5d ion's spin.", "The remaining notes are on the crystal's structure and ground state.", "The magnetic orders were compared without spin–orbit coupling, which is strong on W, and can change which is lowest.", "r²SCAN+U can choose the wrong magnetic order, or give one to a crystal that really has none.", "A U can give moments to a compound with one d electron that really has none, as it does the metal SrVO₃, and VO₂, whose ions really pair."], "caution": "The crystal's structure or ground state is in some doubt; see the notes after the results.", "values": {"band_gap_eV": 0.0, "sizes_of_the_largest_moments_within_atomic_spheres_μB": {"W": 0.11}}, "structure": {"cell": {"a": 3.886}, "sites": [["Na", "1a", 0, 0, 0], ["W", "1b", 0.5, 0.5, 0.5], ["O", "3c", 0, 0.5, 0.5]], "relaxed_in": "r²SCAN+U (U = 3 eV on W)", "starting_structure": "a calculated one from the Materials Project"}, "ground_state": {"method": "r²SCAN+U", "program": "dft", "energy_above_hull_meV_per_atom": 23, "band_gap_eV": 0.0, "band_gap_with_spin_orbit_eV": 0.0, "magnetic_order": "antiferromagnetic"}, "notes_on_the_results": {"notes": ["The remaining notes are on the crystal's structure and ground state.", "The lowest calculated mixture of competing phases rests on the fitted energy of W, with which that metal's compounds are usually off by 0.1 eV for each of its atoms, and seldom by over 0.3. Alloys and other metal-rich compounds of W are left out in r²SCAN+U, and one of them might lower the mixture.", "The crystal comes out as a metal with its U, which suits insulators: a U favours moments, and an order of charges or orbitals that would open a gap can be missed."]}, "run_times": {"this_property": ["HSE06 single point with band energies, 2 runs (20 atoms, 64 k-points, bands at 5 k-points, spin-polarised): 6.4 to 10 min each on 16 vCPUs (AMD EPYC).", "PBEsol+U single point, 3 runs (20 atoms, 16 k-points, spin-polarised): 13 to 55 s each on 4 vCPUs (AMD EPYC), summing to 82 s.", "PBEsol+U search for the lowest filling of the orbitals (20 atoms, 16 k-points, spin-polarised, light settings): 2.2 min on 4 vCPUs (AMD EPYC).", "PBEsol+U single point (20 atoms, 16 k-points, spin-polarised): 11 s on 4 vCPUs (AMD EPYC).", "Together these used 4.7 vCPU-hours."]}}